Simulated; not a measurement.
{"formula": "TiTeSe", "space_group": "P3m1", "property": "Bader charges", "method": {"name": "r²SCAN+rVV10, with Bader's analysis of the density", "program": "our DFT code", "known_error": "In our tests on over 100 crystals, our DFT code's and VASP's mean charges of an element differed by 0.01 e in the median, and by about 0.3 e at most, in perchlorates, where our DFT code's match a calculation with all the electrons."}, "notes": ["A Bader charge is not an oxidation state: in a salt it's usually smaller, and in an alloy it also counts how the atoms share the space.", "Our own script averages the atoms' charges, and gives any maximum of the density on a bond between two like atoms of a non-metal or metalloid to those atoms.", "Electrons between the atoms, as in an electride, count as an atom's unless the density has a maximum there.", "The values leave out spin–orbit coupling."], "structure": {"cell": {"a": 3.654, "c": 6.431}, "sites": [["Ti", "1a", 0, 0, 0], ["Te", "1b", "1/3", "2/3", 0.2827], ["Se", "1c", "2/3", "1/3", 0.7821]], "relaxed_in": "r²SCAN+rVV10", "starting_structure": "a calculated one from the Materials Project"}, "values": {"mean_charges_e": {"Ti": 1.58, "Te": -0.66, "Se": -0.93}, "mean_basin_volumes_Å3": {"Ti": 10.2, "Te": 34.4, "Se": 29.7}}, "ground_state": {"method": "r²SCAN+rVV10", "program": "our DFT code", "energy_above_hull_meV_per_atom": 0, "magnetic_order": "none"}, "run_times": {"this_property": ["Our DFT code, r²SCAN+rVV10 single point with Bader charges (3 atoms, 3,564 k-points): 29 s on 4 vCPUs (AMD EPYC)."]}}